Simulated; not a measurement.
{"formula": "CuMg14ZnO16", "space_group": "Pmmm", "property": "phonon spectrum", "method": {"name": "harmonic phonons by finite displacements in r²SCAN", "program": "Our DFT code for the forces and phonopy 4.13 for the interpolation, with our own scripts for the force constants and sums", "known_error": "In our tests of r²SCAN, 11 of 136 crystals with a measured structure had an imaginary mode, and in 7 crystals whose lowest mode was at 20i to 73i cm⁻¹, VASP's lay within 9 cm⁻¹ of it."}, "notes": ["The force constants are from frozen waves at 8 distinct wavevectors, on a superlattice that is at least 8 Å across.", "The LO–TO splitting is from Born charges and ε∞ found by perturbation theory in our DFT code with PBEsol+U, on the crystal as relaxed in PBEsol+U, with a U of 7 eV on Cu, so the longitudinal modes and the highest frequency are less sure than the rest.", "The optical frequencies at Γ are without the shift of the longitudinal modes.", "The zone's boundary is listed only where a wave doubles the cell.", "But for a few atoms, the crystal's cell is nearly 16 copies of a smaller one.", "The smaller cell's bands and phonon branches are folded into this one's zone, so a gap may be direct, or a state or mode lie at Γ, only by that folding.", "The dispersion's lines are in the reciprocal axes of the conventional cell, and run from Γ up to the wave that doubles the primitive cell. A point with * is interpolated, which is least sure for the lowest branches, and can make a real mode imaginary. At ζ = 0 the longitudinal modes have their shift for that direction. On a superlattice under 10 Å across, a low mode with * can be off by half or more, as one was in our test of HfVGe. Only the lowest and the highest modes are listed, and … stands for the rest.", "A negative frequency is an imaginary one.", "Wavevectors q are in the reciprocal axes of the conventional cell.", "The remaining notes are on the crystal's structure and ground state.", "r²SCAN can choose the wrong magnetic order, or give one to a crystal that really has none."], "caution": "Some of these results are doubtful; see the notes after them.", "structure": {"cell": {"a": 4.199, "b": 8.372, "c": 8.491}, "sites": [["Cu", "1a", 0, 0, 0], ["Mg", "1c", 0, 0, 0.5], ["Mg", "1g", 0, 0.5, 0.5], ["Mg", "2o", 0.5, 0.2474, 0], ["Mg", "2p", 0.5, 0.2498, 0.5], ["Mg", "2s", 0.5, 0, 0.251], ["Mg", "2t", 0.5, 0.5, 0.2497], ["Mg", "4u", 0, 0.2474, 0.2508], ["Zn", "1e", 0, 0.5, 0], ["O", "1b", 0.5, 0, 0], ["O", "1d", 0.5, 0, 0.5], ["O", "1f", 0.5, 0.5, 0], ["O", "1h", 0.5, 0.5, 0.5], ["O", "2m", 0, 0.2416, 0], ["O", "2n", 0, 0.2526, 0.5], ["O", "2q", 0, 0, 0.261], ["O", "2r", 0, 0.5, 0.2496], ["O", "4v", 0.5, 0.2503, 0.2486]], "relaxed_in": "r²SCAN", "starting_structure": "a calculated one from the Materials Project"}, "values": {"has_imaginary_modes": true, "most_imaginary_frequency_cm-1": -256, "most_imaginary_at": "q = (1/2, 0, 1/2)", "highest_frequency_cm-1": 685, "optical_frequencies_at_gamma_cm-1": [157, 160, 160, 166, 192, 194, 210, 210, 214, 217, 237, 253, 258, 258, 261, 262, 282, 285, 286, 288, 302, 306, 316, 316, 319, 325, 326, 326, 327, 340, 343, 344, 347, 357, 360, 362, 364, 365, 365, 373, 378, 380, 383, 390, 391, 392, 393, 397, 406, 406, 407, 411, 412, 414, 418, 420, 421, 423, 429, 430, 431, 431, 436, 439, 440, 448, 450, 452, 457, 457, 459, 462, 466, 472, 482, 494, 498, 502, 502, 505, 505, 510, 538, 550, 554, 560, 578, 580, 586, 597, 618, 620, 626], "highest_longitudinal_frequency_at_gamma_cm-1": 676, "frequencies_at_zone_boundary_cm-1": {"q = (1/2, 0, 1/2)": [-256, 151, 158, 170, 186, 193, 195, 220, 222, 246, 249, 254, 263, 268, 273, 273, 275, 276, 278, 278, 279, 279, 280, 281, 283, 287, 289, 300, 303, 312, 326, 332, 343, 354, 358, 359, 360, 361, 364, 369, 370, 370, 371, 371, 372, 375, 379, 380, 382, 382, 386, 389, 391, 391, 394, 396, 397, 397, 398, 404, 404, 406, 411, 416, 434, 435, 437, 444, 449, 449, 453, 479, 481, 483, 486, 487, 488, 500, 501, 503, 515, 516, 520, 522, 559, 575, 575, 587, 588, 594, 595, 597, 599, 602, 622, 624], "q = (1/2, 0, 0)": [-255, 149, 155, 170, 187, 191, 197, 210, 216, 236, 253, 255, 259, 265, 266, 268, 269, 274, 275, 275, 276, 284, 288, 296, 302, 308, 309, 317, 317, 318, 329, 329, 329, 338, 342, 348, 350, 351, 352, 358, 360, 362, 364, 366, 366, 367, 368, 369, 369, 377, 383, 384, 388, 390, 390, 392, 394, 405, 409, 412, 416, 419, 420, 434, 436, 438, 439, 441, 443, 458, 459, 467, 472, 475, 484, 496, 500, 507, 509, 513, 521, 528, 550, 555, 570, 572, 572, 575, 578, 583, 586, 588, 594, 597, 613, 620], "q = (1/2, 1/2, 0)": [-250, 152, 163, 167, 185, 187, 192, 238, 240, 246, 247, 253, 254, 256, 257, 262, 264, 265, 265, 274, 275, 280, 285, 293, 294, 296, 300, 300, 304, 307, 323, 337, 344, 347, 353, 354, 355, 357, 358, 359, 360, 361, 363, 364, 364, 366, 393, 393, 393, 394, 396, 399, 400, 404, 404, 404, 405, 407, 408, 413, 417, 417, 418, 425, 425, 426, 434, 436, 455, 459, 464, 465, 466, 466, 470, 472, 472, 483, 486, 501, 509, 530, 535, 537, 547, 564, 580, 581, 585, 587, 591, 593, 620, 622, 625, 626], "q = (1/2, 1/2, 1/2)": [-245, 152, 161, 166, 186, 187, 194, 234, 236, 236, 237, 238, 247, 255, 255, 259, 259, 273, 273, 273, 275, 276, 284, 294, 295, 301, 304, 304, 311, 321, 322, 324, 329, 329, 368, 368, 370, 370, 374, 376, 376, 380, 382, 383, 384, 387, 388, 389, 392, 393, 394, 396, 396, 397, 400, 400, 402, 406, 408, 409, 411, 414, 420, 420, 431, 432, 433, 435, 435, 439, 446, 446, 458, 464, 464, 465, 467, 471, 484, 486, 523, 541, 543, 547, 547, 550, 550, 552, 582, 596, 606, 613, 625, 628, 629, 630], "q = (0, 0, 1/2)": [103, 104, 114, 115, 145, 163, 164, 168, 174, 207, 216, 220, 222, 227, 245, 250, 254, 262, 270, 272, 273, 294, 295, 301, 304, 304, 305, 310, 312, 327, 328, 333, 349, 351, 359, 361, 362, 363, 368, 368, 372, 376, 378, 383, 383, 393, 396, 397, 400, 402, 404, 404, 405, 405, 412, 412, 414, 416, 419, 421, 423, 424, 431, 433, 433, 433, 438, 440, 443, 444, 454, 459, 460, 470, 471, 475, 479, 490, 492, 495, 515, 520, 528, 528, 528, 530, 532, 544, 548, 566, 592, 612, 626, 628, 650, 685], "q = (0, 1/2, 0)": [110, 112, 112, 114, 151, 157, 186, 186, 187, 190, 197, 202, 234, 242, 248, 256, 256, 264, 267, 267, 277, 278, 298, 301, 303, 303, 304, 310, 311, 319, 339, 340, 340, 341, 341, 346, 362, 365, 366, 368, 375, 380, 386, 387, 387, 390, 392, 393, 393, 394, 396, 396, 403, 408, 411, 411, 415, 418, 419, 423, 425, 427, 428, 429, 436, 437, 439, 440, 442, 444, 456, 459, 459, 464, 473, 475, 487, 487, 489, 495, 519, 520, 524, 524, 532, 533, 536, 537, 561, 568, 606, 609, 610, 612, 670, 672], "q = (0, 1/2, 1/2)": [126, 128, 130, 137, 138, 142, 171, 177, 185, 200, 201, 211, 229, 231, 250, 258, 261, 267, 281, 283, 285, 285, 285, 291, 293, 296, 298, 298, 303, 306, 312, 312, 333, 350, 353, 360, 361, 372, 374, 378, 378, 379, 388, 391, 393, 395, 399, 401, 402, 402, 403, 403, 404, 406, 407, 409, 411, 411, 412, 418, 421, 426, 428, 429, 438, 438, 439, 442, 443, 445, 452, 454, 455, 459, 463, 464, 490, 491, 491, 497, 512, 518, 529, 530, 537, 537, 542, 547, 559, 561, 562, 568, 650, 660, 670, 670]}, "dispersion_cm-1": {"(ζ, 0, 0)": {"ζ = 0": [0, 0, 0, 157, 160, 161, 166, 192, 194, 210, 210, 214, 217, 237, 253, 258, 259, "…", 597, 618, 620, 626, 644], "ζ = 1/4*": [81, 109, 111, 161, 165, 166, 186, 196, 201, 227, 233, 236, 250, 250, 254, "…", 602, 604, 617, 621, 642], "ζ = 1/2": [-255, 149, 155, 170, 187, 191, 197, 210, 217, 236, 253, 255, 259, 265, 266, "…", 588, 594, 597, 613, 620]}, "(0, ζ, 0)": {"ζ = 0": [0, 0, 0, 159, 160, 160, 166, 193, 194, 210, 210, 214, 217, 237, 253, 258, 258, "…", 597, 618, 620, 626, 656], "ζ = 1/4*": [58, 60, 86, 148, 150, 164, 170, 187, 189, 197, 205, 222, 222, 245, 253, "…", 601, 603, 618, 656, 664], "ζ = 1/2": [110, 112, 112, 113, 151, 157, 186, 186, 187, 190, 197, 202, 234, 242, 248, "…", 609, 610, 612, 670, 672]}, "(0, 0, ζ)": {"ζ = 0": [0, 0, 0, 157, 160, 160, 166, 192, 196, 210, 210, 214, 217, 237, 253, 258, 258, "…", 591, 618, 620, 626, 676], "ζ = 1/4*": [57, 57, 81, 146, 147, 161, 166, 180, 193, 208, 215, 217, 227, 228, 252, "…", 602, 623, 626, 639, 681], "ζ = 1/2": [103, 104, 114, 115, 145, 163, 164, 168, 174, 207, 216, 220, 222, 227, 245, "…", 612, 626, 628, 650, 685]}}, "density_of_states": {"bin_width_cm-1": 40, "percent_of_modes": [0, 0, 1, 3, 4, 5, 8, 10, 7, 16, 17, 9, 4, 6, 5, 3, 2, 0], "percent_imaginary": 0.5}, "mean_frequency_cm-1": null, "zero_point_energy_meV_per_atom": null, "vibrational_entropy_J_per_K_mol_atoms": null, "isochoric_heat_capacity_J_per_K_mol_atoms": null}, "ground_state": {"method": "r²SCAN", "program": "our DFT code", "energy_above_hull_meV_per_atom": 20, "magnetic_order": "antiferromagnetic"}, "notes_on_the_results": {"notes": ["There are imaginary modes at 4 of the 8 wavevectors that were calculated. The lowest calculated mode is 256i cm⁻¹ at q = (1/2, 0, 1/2). It has 93% of its kinetic energy on O. O moves furthest. So the crystal, as calculated, would distort at 0 K.", "The sums over the modes don't count as values, since they need every mode to be real. With every imaginary mode, which is 0.5% of all, taken as a real one of the same size, the sums over the zone give a mean frequency of 383 cm⁻¹, a zero-point energy of 71.3 meV per atom, and at 298 K an entropy of 14.7 and a heat capacity of 18.7 J/(K·mol of atoms).", "The forces are those of its calculated antiferromagnetic order at 0 K.", "The remaining notes are on the crystal's structure and ground state.", "Without a U, the gap in r²SCAN of a compound with moments on an open d shell can be several times too narrow."]}, "run_times": {"this_property": ["Our DFT code, r²SCAN single point, 146 runs (spin-polarised): from 52 s (64 atoms, 96 k-points) to 9.9 min (128 atoms, 48 k-points) on 16 vCPUs, summing to 9.4 h.", "Our DFT code, PBEsol+U single point, 3 runs (64 atoms, spin-polarised): from 15 s (3×3×3 k-mesh) to 22 s (96 k-points) on 16 vCPUs, summing to 58 s.", "Our DFT code, PBEsol+U search for the lowest filling of the orbitals (64 atoms, 9 k-points, spin-polarised, light settings): 2.1 min on 16 vCPUs (Intel Xeon).", "Our DFT code, PBEsol+U relaxation (64 atoms, 3×3×3 k-mesh, spin-polarised, 7 steps): 39 s on 16 vCPUs (Intel Xeon).", "Our DFT code, PBEsol+U single point with band energies, 2 runs (64 atoms, 96 k-points, spin-polarised): 56 s (bands at 11 k-points) and 99 s (bands at 33 k-points) on 16 vCPUs (Intel Xeon).", "Our DFT code, PBEsol+U DFPT permittivity and Born charges with their ground state (64 atoms, 45 k-points, further k-points of its own for the field's response, spin-polarised): 3.4 min on 16 vCPUs (Intel Xeon).", "phonopy, phonon spectrum and thermal properties from given force constants (32 atoms): 7 s on 4 vCPUs (AMD EPYC).", "phonopy, phonon density of states from given force constants (32 atoms): 4 s on 4 vCPUs (AMD EPYC).", "phonopy, phonon dispersion from given force constants (32 atoms): 2 s on 4 vCPUs (AMD EPYC).", "Together these used 154 vCPU-hours."]}}